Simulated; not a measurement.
{"formula": "NiScO(BO3)", "space_group": "Pmc2_1", "property": "band gap and magnetic moments under pressure", "method": {"name": "r²SCAN+U (U = 2.4 eV on Ni), from cells of slightly less and more volume with the shape and atoms relaxed, at 0 K", "program": "dft", "known_error": "In our tests of r²SCAN on nine mostly stiff crystals without moments, the gap's dE/d ln V was on average 1.0 eV from the measured one and its dE/dP 7 meV per GPa, though a soft crystal's error per GPa can be many times that, and those tests say nothing of a magnet's slopes."}, "notes": ["The remaining notes are on the crystal's structure and ground state.", "In our tests on oxides of divalent Mn or Ni, the gap in r²SCAN with a U was mostly too narrow, by up to 1.8 eV.", "r²SCAN+U can choose the wrong magnetic order, or give one to a crystal that really has none."], "values": {"gap_slope_with_pressure_meV_per_GPa": -6.4, "gap_slope_with_log_volume_eV": 1.04, "least_direct_gap_slope_with_log_volume_eV": 1.03, "log_moment_slope_with_log_volume": 0.02, "hydrostatic_bulk_modulus_GPa": 161}, "structure": {"cell": {"a": 3.207, "b": 9.504, "c": 9.317}, "sites": [["Ni", "2a", 0, 0.0565, 0], ["Ni", "2a", 0, 0.3133, 0.4821], ["Sc", "2b", 0.5, 0.1709, 0.7129], ["Sc", "2b", 0.5, 0.4445, 0.207], ["B", "2a", 0, 0.3707, 0.9357], ["B", "2b", 0.5, 0.1254, 0.274], ["O", "2a", 0, 0.131, 0.5922], ["O", "2a", 0, 0.243, 0.8692], ["O", "2a", 0, 0.3799, 0.0825], ["O", "2a", 0, 0.496, 0.8572], ["O", "2b", 0.5, 0.0035, 0.3574], ["O", "2b", 0.5, 0.1134, 0.1285], ["O", "2b", 0.5, 0.257, 0.3401], ["O", "2b", 0.5, 0.3684, 0.6153]], "relaxed_in": "r²SCAN+U (U = 2.4 eV on Ni)", "starting_structure": "a calculated one from the Materials Project"}, "ground_state": {"method": "r²SCAN+U", "program": "dft", "energy_above_hull_meV_per_atom": 22, "band_gap_eV": 3.44, "magnetic_order": "ferrimagnetic"}, "notes_on_the_results": {"notes": ["With 2% less and more volume (steps of 0.02 in ln V), and the shape and atoms relaxed, in the same magnetic order, the pressure changes by +3.38 and −3.08 GPa, which is a bulk modulus of 161 GPa. Each 1% of volume changes a by 0.45%, b by 0.23% and c by 0.32%.", "The r²SCAN+U gap changes by −23 meV when squeezed and by +19 meV when stretched, so dE/d ln V is 1.04 eV and dE/dP is −6.4 meV per GPa.", "The gap stays direct, so the least direct gap has nearly the same slope.", "The integral of the spin density's size, which is 0.29 μB per atom, changes by −0.04% when squeezed and by +0.04% when stretched, so d ln m/d ln V is 0.02.", "The remaining notes are on the crystal's structure and ground state.", "Its opposed Ni moments are equal, as in an antiferromagnet, and it counts as ferrimagnetic only because no symmetry relates their sites."]}, "run_times": {"this_property": ["r²SCAN+U relaxation in a fixed cell, 6 runs (28 atoms, 144 k-points, spin-polarised): from 61 s (2 steps) to 2.1 min (6 steps) on 16 vCPUs (AMD EPYC), summing to 9.7 min.", "r²SCAN+U single point with band energies, 3 runs (28 atoms, 144 k-points, spin-polarised): from 47 s (bands at 56 k-points) to 62 s (bands at 78 k-points) on 16 vCPUs (AMD EPYC), summing to 2.6 min.", "Together these used 3.3 vCPU-hours."]}}